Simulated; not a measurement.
{"formula": "WMoS4", "space_group": "Amm2", "property": "point defect", "of": {"defect": "interstitial Mo"}, "method": {"name": "r²SCAN+rVV10 supercell at one k-point, searched from several starting structures in PBEsol, corrected for its size, and set against HSE06's band edges", "program": "VASP 6.6.1, with our DFT code for the band edges and the permittivity, our DFT code for the search for higher spins, and pydefect 0.10.1 for the correction", "known_error": "This sort of defect wasn't checked systematically, but donors' levels deeper than 0.1 eV were 0.4 eV from measured ones on average, and anion vacancies' 0.6 eV; formation energies were 0.5 eV off for Schottky and Frenkel pairs, nearly all in halides, and a like calculation of neutral oxygen vacancies was 0.8 eV off."}, "notes": ["Charges from +4 to −4 were calculated, in a supercell of 54 atoms whose images lie 9.5 Å apart. There, at one mean-value k-point, away from Γ, VASP relaxed 28 defect structures with PBEsol, and then, with r²SCAN+rVV10, the best at each charge that the defect held. A relaxation stops, often at its first step in the second functional, once it is predicted to gain under 4 meV more in the first or 8 meV in the second, and that gain is counted. One that runs out of steps may have up to 50 meV left. The size correction (after Kumagai and Oba) uses a static permittivity of 5.3 to 14.0 by axis.", "Where Mo has a partly filled d or f shell, its levels are less sure, since r²SCAN misplaces such a shell.", "The remaining notes are on the crystal's structure and ground state.", "The gap in r²SCAN+rVV10 is typically 20 to 30% too narrow, by our tests."], "caution": "Some of these results are doubtful; see the notes after them.", "structure": {"cell": {"a": 3.179, "b": 12.642, "c": 5.488}, "sites": [["W", "2a", 0, 0, 0], ["Mo", "2b", 0.5, 0, 0.4978], ["S", "4d", 0, 0.1233, 0.3319], ["S", "4e", 0.5, 0.1231, 0.8329]], "relaxed_in": "r²SCAN+rVV10", "starting_structure": "a calculated one from the Open Quantum Materials Database"}, "values": {"host_band_gap_eV": 1.53, "stable_charges": [2, 1, 0, -1], "further_charges_may_be_stable": true, "transition_levels": [{"charges": "+2/+1", "above_valence_band_eV": 0.37, "below_conduction_band_eV": 1.16}, {"charges": "+1/0", "above_valence_band_eV": 0.95, "below_conduction_band_eV": 0.58}, {"charges": "0/-1", "above_valence_band_eV": 1.27, "below_conduction_band_eV": 0.26}], "formation_energy_with_fermi_level_at_valence_band_top_eV": {"+3": 3.15, "+2": 2.77, "+1": 3.14, "0": 4.09, "-1": 5.36, "-2": 7.03, "-3": 9.15}, "formation_energy_with_fermi_level_in_mid_gap_eV": 3.91, "growth_for_these_energies": {"favours_the_defect": "most", "chemical_potentials_from_elements_at_0_K_eV": {"Mo": -0.23}, "in_equilibrium_with": ["elemental W", "solid MoS₂ from the Materials Project"]}, "opposite_growth": {"chemical_potentials_from_elements_at_0_K_eV": {"Mo": -2.97}, "in_equilibrium_with": ["elemental S", "solid WS₂ from the Materials Project"], "adds_to_formation_energy_eV": 2.75}, "unpaired_electrons": {"+2": null, "+1": 1, "0": null, "-1": 1}, "capture_of_a_carrier": {"charge_before": 0, "captures": "hole", "zero_phonon_line_eV": 0.95, "relaxation_energy_eV": 0.14, "mean_phonon_energy_meV": 29, "huang_rhys_factor": null, "classical_barrier_to_nonradiative_capture_eV": null, "emission_peak_if_radiative_eV": 0.81, "emission_width_at_300_K_eV": 0.21}}, "ground_state": {"method": "r²SCAN+rVV10", "program": "our DFT code", "energy_above_hull_meV_per_atom": 3, "magnetic_order": "none"}, "notes_on_the_results": {"notes": ["Aligned by the mean electrostatic potential, HSE06's valence-band top lies 0.26 eV below r²SCAN+rVV10's, and its conduction-band bottom 0.14 eV above r²SCAN+rVV10's, whose gap is 1.13 eV with the supercell's settings. These values leave out spin–orbit coupling, which narrows the ground state's gap by 0.04 eV. Unless it is said below, a deep level stays put while those edges move, so its depth changes by that edge's shift.", "At a charge of +2, with two unpaired electrons and 77% of the atoms' spin on one Mo, it has 6 S at 2.31 to 2.78 Å. At a charge of +1, with one unpaired electron and 61% of the atoms' spin on one Mo, it has 4 S at 2.29 to 2.36 Å. At a charge of 0, it has 4 S at 2.27 to 2.33 Å. At a charge of −1, with one unpaired electron and 53% of the atoms' spin on two Mo, it has 4 S at 2.28 Å.", "These energies put the crystal 3 meV per atom above its competing phases of other formulas, which is within the functional's error, so it is taken as level with them, which narrows the chemical potentials' range or fixes them. From its element at 0 K, whatever else that would form, it costs 0.22 eV less.", "Where a closed shell's last filled and first empty orbitals lay close in energy and were at least partly localised, our DFT code relaxed it in r²SCAN+rVV10 both without spin and as a triplet. For the charge of +2, where they lay 0.60 eV apart, the triplet was then relaxed in VASP too, and there it lies 0.10 eV lower than the closed shell, and so takes its place. So the spin at +2 is unsure in r²SCAN+rVV10. The same test on that triplet gave a quintet, which lies 0.05 eV higher than the triplet. So the spin at +2 is unsure in r²SCAN+rVV10. For the charge of 0, where they lay 0.39 eV apart, the triplet was then relaxed in VASP too, and there it lies 0.03 eV higher than the closed shell. So the spin at 0 is unsure in r²SCAN+rVV10. For the charge of −2, where they lay 0.27 eV apart, the triplet lies 0.13 eV higher than the closed shell once the spread carriers have moved with the band edges (0.01 eV lower before). So the spin at −2 is unsure in r²SCAN+rVV10. No state with opposed spins and no net moment was sought.", "At a charge of 0 the defect can capture a hole from the valence-band top, which frees 0.95 eV. The atoms then move, by 1.8 amu^½ Å in mass-weighted distance, and give 0.14 eV to phonons, so the emission peaks at 0.81 eV. By the forces that set off that motion, the phonons' mean energy is 29 meV. That makes the band 0.15 eV wide at half its height in the cold, and 0.21 eV at 300 K. The classical barrier to capture and the Huang–Rhys factor are too sensitive to the small forces that were left on the initial structure to be given. Any error in HSE06's gap passes into these energies. Stiff modes rule the phonons' mean energy, so a Huang–Rhys factor made from it would be a lower bound. In our tests in GaN, this method's emission peaks were 0.15 to 0.9 eV too low.", "This method gives each carrier all of its band edge's move from r²SCAN to HSE06, or none of it, though a carrier may really take a part. Carriers that several atoms near the defect share are given none, which may leave the calculated state too low at a charge of +4 and +3. Carriers in a wide orbital are given all of it, which raises the calculated state by 0.3 eV at a charge of +4, 0.1 eV at −3 and 0.3 eV at −4, and may be too much. So the energy at a charge of +4 or −4 turns on that, and isn't settled.", "These numbers aren't settled, and are only for information. With the Fermi level at the valence-band top, the formation energy came out at 4.12 eV at a charge of +4 and 11.58 eV at −4.", "At a charge of −3, where it isn't stable, the last carriers may be the band's own, which only so small a cell holds near the defect. The size correction reaches 2.1 eV, so the energy at a charge of +3 is less sure. Each charge's spin was chosen in PBEsol, unless a triplet was run as above, and at a k-point that splits degenerate levels, so a higher one may be the true one. Only its likeliest places were calculated, so a lower one may have been missed. Only the nearest neighbours are listed, so longer bonds may be left out.", "The remaining notes are on the crystal's structure and ground state.", "The crystal's relaxation moved far from the starting structure."]}, "run_times": {"this_property": ["Our DFT code, r²SCAN single point, 2 runs (6 atoms): 4 s (105 k-points) and 7 s (324 k-points) on 4 vCPUs (AMD EPYC).", "Our DFT code, r²SCAN single point with band energies, 4 runs (6 atoms): from 5 s (105 k-points, bands at 39 k-points) to 9 s (243 k-points, bands at 4 k-points) on 4 vCPUs (AMD EPYC), summing to 31 s.", "Our DFT code, HSE06 single point with band energies (6 atoms, 150 k-points, bands at 4 k-points): 50 s on 16 vCPUs (AMD EPYC).", "Our DFT code, r²SCAN DFPT Γ-point phonons, permittivity and Born charges with their ground state (6 atoms, 168 k-points, further k-points of its own for the field's response): 18 s on 16 vCPUs (AMD EPYC).", "pydefect, finite-size charge corrections, 39 runs: 2 to 4 s each on 4 vCPUs (AMD EPYC), summing to 93 s.", "Our DFT code, r²SCAN+rVV10 relaxation of a supercell's atoms, to compare its spins, 8 runs (55 atoms, 1 k-point): from 26 s (1 step) to 5.7 min (spin-polarised, 3 steps) on 4 vCPUs (Intel Xeon), summing to 17 min.", "Its runs, timed or not, include those on the perfect crystal, and any on an element, but not those behind its hull of competing phases."]}}